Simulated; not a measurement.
{"formula": "As2Te3", "space_group": "C2/m", "property": "a dopant's or impurity's charge states, levels and formation energy", "of": {"defect": "Au on As's site", "site": ["As", "4i", 0.2951, 0, 0.8586]}, "series": ["Guests on As's site in As2Te3 (C2/m)", "Au on As's site in different crystals"], "results": {"r²SCAN+rVV10": {"method": {"name": "r²SCAN+rVV10 supercell at one k-point, searched from several starting structures in PBEsol, corrected for its size, and set against HSE06's band edges", "program": "VASP 6.6.1 for the supercells and the alignment of the band edges, and our DFT code for the host's permittivities, gap in HSE06 and competing phases, with our own scripts for the search, the relaxations and the size correction", "known_error": "As it's run here, against 33 measured levels of 4d and 5d metals on a site (21 in Si or Ge), this method was 0.18 eV off on average, or 14% of the gap (35% at worst), and mostly too high, where guessing mid-gap is 26% off. Any that it didn't find in the gap (5) count as at its edge. That passed our mark. For impurities of all sorts it missed our pass mark in Ge, since it lacked over a fifth of the levels and it often mistook the change from one guest to another: 29 levels were 24% of the gap off on average, and mostly too high. The tests of the method as it's run here weren't blind: the calculation, and our rules for which values count, were refined after results on those cases had been seen, though nothing was fitted to them. Formation energies were checked only for 8 interstitial 3d metals in Si, and were 0.43 eV (16%) from measured ones on average, and mostly too low.", "formation_energies": "They are VASP's, and aren't shifted to our DFT code's, since no repeat in that code gave one. Only one of the host's elements is set by our DFT code's formation energy of the host. VASP's PAW files here are lighter, and on 247 binary compounds such files' formation energies differed from our DFT code's by 2% on average, but by up to 0.6 eV an ion in oxides."}, "values": {"stable_charges": null, "transition_levels": null, "formation_energy_with_fermi_level_at_valence_band_top_eV": null, "formation_energy_with_fermi_level_in_mid_gap_eV": null}}, "HSE06": {"method": {"name": "HSE06 supercell at one k-point, with the atoms relaxed from where r²SCAN+rVV10 left them after a search in PBEsol, and also from where the other hybrid did, and corrected for its size", "program": "Our DFT code, after the semilocal runs in VASP 6.6.1, with our own scripts for the search, the relaxations and the size correction", "known_error": "As it's run here, against 33 measured levels of 4d and 5d metals on a site (21 in Si or Ge), this method was 0.12 eV off on average, or 10% of the gap (32% at worst), and mostly too high, where guessing mid-gap is 26% off. Any that it didn't find in the gap (6) count as at its edge. That passed our mark. For impurities of all sorts it missed our pass mark in Ge, since it lacked over a fifth of the levels and it often mistook the change from one guest to another: 30 levels were 24% of the gap off on average, and mostly too high. The tests of the method as it's run here weren't blind: the calculation, and our rules for which values count, were refined after results on those cases had been seen, though nothing was fitted to them."}, "values": {"stable_charges": null, "transition_levels": null}}, "DD-RSH-CAM": {"method": {"name": "DD-RSH-CAM supercell at one k-point, with the atoms relaxed from where r²SCAN+rVV10 left them after a search in PBEsol, and also from where the other hybrid did, and corrected for its size", "program": "Our DFT code, after the semilocal runs in VASP 6.6.1, with our own scripts for the search, the relaxations and the size correction", "known_error": "As it's run here, against 31 measured levels of 4d and 5d metals on a site (21 in Si or Ge), this method was 0.17 eV off on average, or 13% of the gap (32% at worst), and mostly too high, where guessing mid-gap is 25% off. Any that it didn't find in the gap (6) count as at its edge. That passed our mark. It gave no value for 2 more. For impurities of all sorts it missed our pass mark in Ge, since it lacked over a fifth of the levels and it often mistook the change from one guest to another: 30 levels were 23% of the gap off on average, and mostly too high. The tests of the method as it's run here weren't blind: the calculation, and our rules for which values count, were refined after results on those cases had been seen, though nothing was fitted to them."}, "values": {"stable_charges": null, "transition_levels": null}}}, "explaining_quantities": {"about": "These are for the first supercell, and the charges that came out stable, except those whose energy is only an estimate. Each functional relaxes from the last one's structure, and stops once it's predicted to gain under 8 meV more (16 in r²SCAN, after its first step), so distances may be a few hundredths of an Å off its own minimum, or still the last one's. One k-point can split bonds that should be equal, by as much as 6% for a soft centre in a narrow gap, and so a splitting of that size doesn't show a real distortion. A guest's move off its site may be false too. Orbitals are Kohn–Sham ones at the supercell's one k-point, which misses the band edges, and count from that functional's own valence-band top with no correction for the cell's charge, so they aren't transition levels. The nearest atoms needn't all be bonded.", "host_band_edges_on_r²SCAN+rVV10's_structure_with_the_mean_potentials_aligned": {"r²SCAN+rVV10": {"valence_band_top_eV": 0.0, "conduction_band_bottom_eV": 0.52}, "HSE06": {"valence_band_top_eV": -0.15, "conduction_band_bottom_eV": 0.61}}, "r²SCAN+rVV10": {"moments_and_shares": "within VASP's atomic spheres", "nearest_atoms_of_the_replaced_atom_Å": {"Te": [2.73, 2.83, 2.83, 2.92, 2.92, 3.0]}, "by_charge": {"+1": {"is_settled": false, "nearest_atoms_Å": {"Te": [2.69, 2.76, 2.77, 3.16, 3.19]}, "largest_move_of_a_host_atom_Å": 0.65, "the_cell's_moment_μB": 1, "moment_on_the_guest_μB": 0.07, "highest_filled_orbital": {"eV": 0.11, "percent_on_the_guest": 10}, "lowest_empty_orbital": {"percent_on_the_guest": 11}}, "0": {"is_settled": false, "nearest_atoms_Å": {"Te": [2.7, 2.75, 2.77, 3.01, 3.3]}, "largest_move_of_a_host_atom_Å": 0.61, "the_cell's_moment_μB": 0, "highest_filled_orbital": {"eV": 0.11, "percent_on_the_guest": 12}, "lowest_empty_orbital": {"eV": 0.55, "percent_on_the_guest": 21}}, "-2": {"is_settled": false, "nearest_atoms_Å": {"Te": [2.64, 3.58, 3.93, 3.94]}, "guest_off_its_site_Å": 1.38, "largest_move_of_a_host_atom_Å": 0.54, "the_cell's_moment_μB": 0, "highest_filled_orbital": {"eV": -0.08, "percent_on_the_guest": 9}, "lowest_empty_orbital": {"eV": 0.78, "percent_on_the_guest": 1}}}}, "HSE06": {"moments_and_shares": "Hirshfeld's and Voronoi's, in our DFT code", "nearest_atoms_of_the_replaced_atom_Å": {"Te": [2.7, 2.82, 2.82, 2.91, 2.92, 2.99]}, "by_charge": {"+2": {"is_settled": false, "nearest_atoms_Å": {"Te": [2.67, 2.71, 2.71, 3.22, 3.38]}, "largest_move_of_a_host_atom_Å": 0.7, "the_cell's_moment_μB": 0, "highest_filled_orbital": {"eV": -0.18, "percent_on_the_guest": 1}, "lowest_empty_orbital": {"eV": 0.99, "percent_on_the_guest": 7}}, "-2": {"is_settled": false, "nearest_atoms_Å": {"Te": [2.64, 3.66, 3.92, 3.99]}, "guest_off_its_site_Å": 1.41, "largest_move_of_a_host_atom_Å": 0.57, "the_cell's_moment_μB": 0, "highest_filled_orbital": {"eV": -0.14, "percent_on_the_guest": 5}, "lowest_empty_orbital": {"eV": 1.05, "percent_on_the_guest": 1}}}}, "DD-RSH-CAM": {"moments_and_shares": "Hirshfeld's and Voronoi's, in our DFT code", "nearest_atoms_of_the_replaced_atom_Å": {"Te": [2.72, 2.82, 2.82, 2.93, 2.93, 2.99]}, "by_charge": {"+2": {"is_settled": false, "nearest_atoms_Å": {"Te": [2.69, 2.74, 2.75, 3.2, 3.37]}, "guest_off_its_site_Å": 0.26, "largest_move_of_a_host_atom_Å": 0.67, "the_cell's_moment_μB": 0, "highest_filled_orbital": {"eV": -0.18, "percent_on_the_guest": 1}, "lowest_empty_orbital": {"eV": 0.71, "percent_on_the_guest": 11}}, "-2": {"is_settled": false, "nearest_atoms_Å": {"Te": [2.67, 2.67, 3.64, 3.93, 3.97]}, "guest_off_its_site_Å": 1.39, "largest_move_of_a_host_atom_Å": 0.57, "the_cell's_moment_μB": 0, "highest_filled_orbital": {"percent_on_the_guest": 4}, "lowest_empty_orbital": {"eV": 0.91, "percent_on_the_guest": 1}}}}}, "structure": {"host": {"relaxed_in": "r²SCAN+rVV10", "relaxed_by": "our DFT code", "cell": {"a": 14.613, "b": 4.022, "c": 9.989, "beta": 94.73}, "sites": [["As", "4i", 0.1175, 0, 0.4386], ["As", "4i", 0.2951, 0, 0.8586], ["Te", "4i", 0.1283, 0, 0.9679], ["Te", "4i", 0.2785, 0, 0.3361], ["Te", "4i", 0.4653, 0, 0.7121]], "starting_structure": "a measured one from the Crystallography Open Database"}, "defect_in_r²SCAN+rVV10": {"supercell_vectors_Å": [[-0.856, 0.0, 9.952], [7.307, -10.054, 0.024], [7.307, 10.054, 0.024]], "the_16_nearest_atoms_from_the_guest_by_charge_Å": {"+1, not settled": [["Te", 2.27, -0.06, -1.38], ["Te", -2.38, -0.03, 1.25], ["Te", 0.94, -1.95, 1.71], ["Te", -0.81, 1.95, -1.78], ["Te", 1.2, 2.11, 2.03], ["Te", -1.04, -2.19, -2.08], ["As", -1.53, -2.03, 2.92], ["As", 1.62, 2.06, -2.87], ["As", -1.37, 2.11, 3.0], ["As", 0.22, 4.11, 0.21], ["As", 1.41, -2.26, -3.15], ["As", 0.01, -4.22, 0.08], ["As", -2.23, 0.01, -4.17], ["Te", -2.34, 4.02, 1.16], ["Te", -0.62, -0.04, 4.87], ["Te", -4.35, -2.07, -1.04]], "0, not settled": [["Te", 2.21, 0.14, -1.45], ["Te", -2.45, 0.1, 1.13], ["Te", 0.84, 2.07, 1.6], ["Te", -0.86, -1.86, -1.86], ["Te", 1.11, -2.03, 1.93], ["Te", -1.11, 2.24, -2.16], ["As", -1.43, -2.01, 2.91], ["As", 1.57, -1.98, -2.92], ["As", -1.65, 2.09, 2.81], ["As", 0.12, -4.01, 0.14], ["As", 1.29, 2.35, -3.21], ["As", -0.14, 4.26, -0.03], ["Te", -2.45, -3.91, 1.05], ["Te", -0.71, 0.11, 4.76], ["As", -2.32, 0.07, -4.26], ["Te", 2.76, -3.83, -1.31]], "-2, not settled": [["Te", 1.28, 0.0, -2.27], ["Te", -0.28, -2.22, 1.39], ["Te", -0.28, 2.22, 1.4], ["Te", -3.54, 0.0, 0.53], ["Te", 1.65, 0.0, 3.57], ["Te", -2.27, 2.01, -2.51], ["Te", -2.27, -2.01, -2.51], ["Te", 3.42, 2.02, 0.59], ["Te", 3.42, -2.03, 0.59], ["As", -2.87, 1.96, 2.24], ["As", -2.87, -1.96, 2.24], ["As", 0.11, -2.08, -3.61], ["As", 0.11, 2.08, -3.61], ["As", -1.25, 4.15, -0.37], ["As", -1.25, -4.15, -0.38], ["Te", 1.31, 3.96, -1.97]]}}}, "notes": {"on all the methods": ["Charges from +2 to −2 were calculated, in a supercell of 50 atoms whose images lie 10.0 Å apart. There, at one mean-value k-point, away from Γ, VASP relaxed 61 defect structures with PBEsol, and then, with r²SCAN+rVV10, the best at each charge that the defect held. A relaxation stops, often at its first step in the second functional, once it is predicted to gain under 4 meV more in the first or 8 meV in the second (16 after its first step), and that gain is counted. One that runs out of steps may have up to 50 meV left. The size correction (after Kumagai and Oba) uses a static permittivity of 21 to 140 by axis. Each of two sites of As had its own search through the charges. The numbers here are for the site As2, on which the defect costs least in PBEsol at a charge of 0.", "The levels on the other site are only for information, and are from r²SCAN+rVV10's energies, counted from HSE06's valence-band top. On As1 it costs 0.10 eV more in mid-gap, and has (+2/−2) at 0.35 eV.", "An electron that might trap itself beside it wasn't sought.", "Only the nearest neighbours are listed, so longer bonds may be left out.", "An element's sites are numbered in the order in which the structure lists them.", "Every value leaves out spin–orbit coupling, which in r²SCAN+rVV10 narrows the host's gap by 0.14 eV (26%). It is strong in the 5d shell of Au, so any level or spin that involves that shell is less sure.", "The host was relaxed with its symmetry kept. On a coarser k-mesh that both codes took, VASP's gap with the supercell's PAW files differs from our DFT code's in HSE06 by −0.042 eV (−5.5%), and in DD-RSH-CAM by −0.019 eV (−3.1%). The conduction-band bottom is set by our DFT code's gap, so depths below it from VASP's cells would change by as much against VASP's own.", "DD-RSH-CAM's share of exact exchange comes from the electronic permittivity in r²SCAN, and wasn't made self-consistent. Fitted to the screening in the random-phase approximation on r²SCAN's bands, its inverse range is 1.20 Å⁻¹.", "The search can miss a lower structure. In the quickest 59 settled defects of a random sample, twelve further random starting structures at each charge that they held lowered the least energy at some Fermi level by over 0.1 eV in 8, in r²SCAN's first supercell, and by up to 1.3 eV (26% of that gap). This record's search had no such random structures.", "These energies are the first supercell's alone, at one k-point. ", "To scale any error here, 0.1 eV is 13% of this crystal's gap in HSE06. The tests and other runs of ours that the methods' notes cite mostly used earlier builds of the programs."], "on r²SCAN+rVV10": ["The band edges are HSE06's, by our DFT code, 0.8 eV apart, with the top placed by VASP. Aligned by the mean electrostatic potential, HSE06's valence-band top lies 0.15 eV below r²SCAN+rVV10's, and its conduction-band bottom 0.09 eV above r²SCAN+rVV10's, whose gap is 0.52 eV with the supercell's settings. Unless it is said below, a deep level stays put while those edges move, so its depth changes by that edge's shift.", "The defect's levels aren't settled, since at a charge of +2 a rearrangement reached the far half of the cell. Started from the same rearrangement, the perfect supercell gains nothing that matters in PBEsol, so the rearrangement is the defect's own, and reaches too far for this cell.", "The study goes on without counting those runs of the defect, so none of the numbers below is settled. As the Fermi level rises through the gap, the defect's charge goes from +1 to 0, then −2. (+1/0) lies 0.38 eV above the valence-band top and 0.38 eV below the conduction-band bottom. (0/−2) lies 0.46 eV above the valence-band top and 0.31 eV below the conduction-band bottom. It takes more than one electron at once, but there the charge −1 lies 0.06 eV higher, so near that a negative U isn't shown.", "At a charge of −2, it has 3 Te at 2.60 to 2.64 Å, where As had 6 Te at 2.75 to 2.99 Å (of which 3 Te are now 3.58 to 3.94 Å away), and lies 1.4 Å off the site.", "Formation energy, not settled: 0.26 eV with the Fermi level in mid-gap (−0.12 eV at the valence-band top and −0.35 eV at the conduction-band bottom), with chemical potentials of zero.", "At a charge of 0 the defect can capture a hole from the valence-band top, which frees 0.38 eV. Its luminescence isn't settled, since its levels aren't, so these numbers are only for information. The atoms then move, by 5.5 amu^½ Å in mass-weighted distance, and give 0.16 eV to phonons, so the emission peaks at 0.22 eV. Of that relaxation, 0.03 eV is the correction for the cell's size, mostly for the ions' polarisation beyond it. The motion and its forces are only those within the cell. By the forces that set off that motion, the phonons' mean energy is 11 meV, and so the Huang–Rhys factor is 14. That makes the band 0.10 eV wide at half its height in the cold, and 0.21 eV at 300 K. The two states' parabolas cross 0.08 eV up, which is the classical barrier to capture without light. Any error in HSE06's gap passes into these energies.", "At a charge of +2 at least one starting structure didn't settle, or moved atoms too far out for this cell, and is left out. Where Au has a partly filled d or f shell, its levels are less sure, since r²SCAN misplaces such a shell. No sure result came of the search for a distortion that traps a hole at a charge of 0, so a lower state at a charge of +1 may have been missed.", "These further numbers aren't settled. Another state at a charge of +2 isn't counted, since a rearrangement reached the far half of the cell. If it is counted, then by r²SCAN+rVV10's own states, at +2, +1, 0, −1 and −2, (+2/−2) lies 0.30 eV below the conduction-band bottom. The formation energy in mid-gap is then 0.11 eV.", "The formation energies count from the elements at 0 K, and not from a real growth, since a compound that limits that is held out so that predictions can be checked on it. So they don't tell how readily the defect forms, and may be below zero."], "on HSE06": ["The defect's levels aren't settled, since at a charge of +2 a rearrangement reached the far half of the cell. Started from the same rearrangement, the perfect supercell gains nothing that matters in PBEsol, so the rearrangement is the defect's own, and reaches too far for this cell. The study goes on without counting those runs of the defect, so none of the numbers below is settled.", "Our DFT code then relaxed the perfect cell and eight of the defect's structures in HSE06, on the same lattice but without dispersion forces. The perfect cell's atoms moved by up to 0.03 Å, which gained 0.08 eV, and the defect's structures were given the same moves beforehand. The valence-band top and the gap of 0.73 eV are HSE06's by our DFT code for the crystal's own cell, whose atoms were relaxed likewise, but on a k-mesh and with its symmetry kept. That narrowed the gap by 0.03 eV.", "At each structure's end our DFT code searched for a lower electronic state, with the net spin free. The atoms were held in that search, so it can miss a state that is lower only once they have moved. For the states that count it found none more than 0.03 eV lower.", "At a charge of +2 the defect was also relaxed from the structure and spin that it has in DD-RSH-CAM, which gave no clearly lower state that it holds tightly.", "As the Fermi level rises through the gap, the defect's charge goes from +2 to −2. (+2/−2) lies 0.47 eV above the valence-band top and 0.26 eV below the conduction-band bottom. It takes more than one electron at once (negative U), and there the charge +1 lies 0.17 eV higher, 0 lies 0.11 eV higher and −1 lies 0.12 eV higher.", "Counting from the valence-band top, the study from r²SCAN+rVV10's energies, in HSE06's gap of 0.76 eV on r²SCAN's structure, has (+1/0) at 0.38 eV; (0/−2) at 0.46 eV.", "The defect's own relaxation in HSE06 gained 0.73 eV at +2, 0.10 eV at +1, 0.04 eV at 0, 0.05 eV at −1 and 0.05 eV at −2.", "At a charge of −1 the defect can capture an electron from the conduction-band bottom, which frees 0.39 eV. Its luminescence isn't settled, since its levels aren't, so these numbers are only for information. The atoms then move, by 13.4 amu^½ Å in mass-weighted distance, and give 0.20 eV to phonons, so the emission peaks at 0.19 eV. Of that relaxation, 0.03 eV is the correction for the cell's size, mostly for the ions' polarisation beyond it. The motion and its forces are only those within the cell. By the forces that set off that motion, the phonons' mean energy is 9 meV, and so the Huang–Rhys factor is 22. That makes the band 0.10 eV wide at half its height in the cold, and 0.24 eV at 300 K. The two states' parabolas cross 0.04 eV up, which is the classical barrier to capture without light. Any error in HSE06's gap passes into these energies. This capture is at the level (−1/−2), 0.35 eV above the valence-band top and 0.39 eV below the conduction-band bottom. That isn't among the levels above, since the state at a charge of −1 misses being stable by 0.12 eV where it comes nearest. In that state, with one unpaired electron and 49% of the atoms' spin on three Te and one Au, it has 4 Te at 2.64 to 2.75 Å, where As had 6 Te at 2.72 to 2.98 Å (of which 2 Te are now 3.52 to 3.56 Å away), and lies 0.6 Å off the site.", "At a charge of +2 at least one starting structure didn't settle, or moved atoms too far out for this cell, and is left out. Where Au has a partly filled d or f shell, its levels are less sure, since its starting structures and spins come from semilocal functionals, and a hybrid too can misplace such a shell. That near the conduction-band bottom, and at so high a charge, (+2/−2) may not lie in the gap at all, given the error of the correction for the cell's size. No sure result came of the search for a distortion that traps a hole at a charge of 0, so a lower state at a charge of +1 may have been missed.", "These further numbers aren't settled. Another state at a charge of +2 isn't counted, since a rearrangement reached the far half of the cell before the hybrid's own relaxation. If it is counted, then by HSE06's own states, at +2, +1, 0, −1 and −2, the uncounted state at a charge of +2 misses being stable by 0.00 eV."], "on DD-RSH-CAM": ["The defect's levels aren't settled, since at a charge of +2 a rearrangement reached the far half of the cell. Started from the same rearrangement, the perfect supercell gains nothing that matters in PBEsol, so the rearrangement is the defect's own, and reaches too far for this cell. The study goes on without counting those runs of the defect, so none of the numbers below is settled.", "Our DFT code then relaxed the perfect cell and eight of the defect's structures in DD-RSH-CAM, on the same lattice but without dispersion forces. The perfect cell's atoms moved by up to 0.02 Å, which gained 0.01 eV, and the defect's structures were given the same moves beforehand. The valence-band top and the gap of 0.60 eV are DD-RSH-CAM's by our DFT code for the crystal's own cell, whose atoms were relaxed likewise, but on a k-mesh and with its symmetry kept. That hardly changed the gap. DD-RSH-CAM's share of exact exchange falls from 100% at short range to 3% at long range, which is the inverse of the crystal's electronic permittivity, and is half way between at 0.4 Å.", "At each structure's end our DFT code searched for a lower electronic state, with the net spin free. The atoms were held in that search, so it can miss a state that is lower only once they have moved. For the states that count it found none more than 0.03 eV lower.", "At a charge of +2 the defect was also relaxed from the structure and spin that it has in HSE06, which gave no clearly lower state that it holds tightly.", "As the Fermi level rises through the gap, the defect's charge goes from +2 to −2. (+2/−2) lies 0.32 eV above the valence-band top and 0.28 eV below the conduction-band bottom. It takes more than one electron at once (negative U), and there the charge +1 lies 0.11 eV higher, 0 lies 0.04 eV higher and −1 lies 0.06 eV higher.", "Counting from the valence-band top, the study from r²SCAN+rVV10's energies, in HSE06's gap of 0.8 eV, has (+1/0) at 0.38 eV; (0/−2) at 0.46 eV. That puts (+1/0) 0.38 eV and (0/−2) 0.31 eV below HSE06's conduction-band bottom.", "The defect's own relaxation in DD-RSH-CAM gained 0.51 eV at +2, 0.03 eV at +1, 0.04 eV at 0, 0.04 eV at −1 and 0.04 eV at −2.", "At a charge of −1 the defect can capture an electron from the conduction-band bottom, which frees 0.34 eV. Its luminescence isn't settled, since its levels aren't, so these numbers are only for information. The atoms then move, by 13.1 amu^½ Å in mass-weighted distance, and give 0.17 eV to phonons, so the emission peaks at 0.16 eV. Of that relaxation, 0.03 eV is the correction for the cell's size, mostly for the ions' polarisation beyond it. The motion and its forces are only those within the cell. By the forces that set off that motion, the phonons' mean energy is 8 meV, and so the Huang–Rhys factor is 22. That makes the band 0.09 eV wide at half its height in the cold, and 0.22 eV at 300 K. The two states' parabolas cross 0.04 eV up, which is the classical barrier to capture without light. Any error in DD-RSH-CAM's gap passes into these energies. This capture is at the level (−1/−2), 0.27 eV above the valence-band top and 0.34 eV below the conduction-band bottom. That isn't among the levels above, since the state at a charge of −1 misses being stable by 0.06 eV where it comes nearest. In that state, with one unpaired electron and 52% of the atoms' spin on four Te and one Au, it has 4 Te at 2.66 to 2.77 Å, where As had 6 Te at 2.75 to 2.98 Å (of which 2 Te are now 3.51 to 3.54 Å away), and lies 0.6 Å off the site.", "At a charge of +2 at least one starting structure didn't settle, or moved atoms too far out for this cell, and is left out. Where Au has a partly filled d or f shell, its levels are less sure, since its starting structures and spins come from semilocal functionals, and a hybrid too can misplace such a shell. That near the conduction-band bottom, and at so high a charge, (+2/−2) may not lie in the gap at all, given the error of the correction for the cell's size. No sure result came of the search for a distortion that traps a hole at a charge of 0, so a lower state at a charge of +1 may have been missed.", "These further numbers aren't settled. Another state at a charge of +2 isn't counted, since a rearrangement reached the far half of the cell before the hybrid's own relaxation. If it is counted, then by DD-RSH-CAM's own states, at +2, +1, 0, −1 and −2, (+2/−2) lies 0.28 eV below the conduction-band bottom."]}, "run_times": ["HSE06 single point, with a search for lower states, in our DFT code, 2 runs (50 atoms): 313 to 335 s each on 8 vCPUs (AMD EPYC, Intel Xeon).", "HSE06 relaxation, with a search for lower states, in our DFT code, 10 runs (50 atoms): 403 to 7,205 s each on 8 vCPUs (AMD EPYC, Intel Xeon).", "HSE06 band edges of the host in our DFT code, 2 runs (10 atoms): 56 to 106 s each on 16 vCPUs (Intel Xeon).", "HSE06 relaxation of the host's own cell in our DFT code (10 atoms): 131 s on 8 vCPUs (Intel Xeon).", "DD-RSH-CAM single point, with a search for lower states, in our DFT code, 2 runs (50 atoms): 201 to 713 s each on 8 vCPUs (Intel Xeon).", "DD-RSH-CAM relaxation, with a search for lower states, in our DFT code, 10 runs (50 atoms): 436 to 6,062 s each on 8 vCPUs (AMD EPYC, Intel Xeon).", "DD-RSH-CAM band edges of the host in our DFT code, 2 runs (10 atoms): 115 to 121 s each on 16 vCPUs (Intel Xeon).", "DD-RSH-CAM relaxation of the host's own cell in our DFT code (10 atoms): 118 s on 8 vCPUs (Intel Xeon)."]}